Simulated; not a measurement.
{"formula": "Ir3Ge7", "space_group": "Im-3m", "property": "Seebeck coefficient against doping and temperature", "of": {"carriers": "electrons"}, "method": {"name": "Boltzmann equation at a constant relaxation time, on r²SCAN's bands with spin–orbit coupling", "program": "The DFT code and BoltzTraP2 26.3.1", "known_error": "In our tests on six undoped semimetals at 300 K, it had the wrong sign in four, and missed the measured coefficients by 9 to 177 μV/K. In later tests with the DFT code on ScAs and WSi₂, whose bands overlap by over 1 eV, it had the right signs, and missed their small coefficients by up to 7 μV/K. Our only test on a doped crystal whose bands overlap by over 0.1 eV in r²SCAN was Cu₃SbSe₄, which is really a semiconductor, and there it missed measured coefficients by up to 340 μV/K."}, "notes": ["BoltzTraP2 interpolated the bands from 438 k-points that symmetry leaves distinct, and misses further points near the edges by about 1 meV.", "Each mass is that of one parabolic band with as many electrons and the same conductivity or Seebeck coefficient. Those are of the electrons alone, and count the undoped crystal's own among them.", "While one sign of carrier conducts, the coefficient depends on how the relaxation time changes with energy, and not on its length. The second set of values has scattering in proportion to the density of states, which in doped crystals missed measurements by more, nearly always falling short, and sometimes had the wrong sign. Among undoped semimetals it had the measured sign in CoSi, NbP, NbAs, TaAs and ScAs, but on r²SCAN's bands not in Fe₂VAl.", "Doping only moves the Fermi level in the static crystal's bands, which is crude at 10²¹ per cm³. Phonon drag and polarons are left out, and whether the crystal can be so doped or so heated isn't calculated."], "caution": "Some of these results are doubtful; see the notes after them.", "values": {"net_doping_per_cm3": [1e+18, 1e+19, 1e+20, 1e+21], "seebeck_coefficient_microvolt_per_K": {"300 K": [38, 38, 36, -21], "600 K": [43, 43, 39, -29], "900 K": [33, 32, 28, -25]}, "seebeck_coefficient_with_scattering_by_density_of_states_microvolt_per_K": {"300 K": [-16, -16, -14, 22], "600 K": [-16, -16, -11, 21], "900 K": [-9, -9, -6, 13]}, "conductivity_over_relaxation_time_1e18_per_ohm_m_s": {"300 K": [46, 46, 42, 44], "600 K": [46, 46, 44, 44], "900 K": [49, 49, 48, 48]}, "undoped_seebeck_coefficient_microvolt_per_K": {"300 K": 38, "600 K": 43, "900 K": 33}, "undoped_seebeck_coefficient_with_scattering_by_density_of_states_microvolt_per_K": {"300 K": -16, "600 K": -16, "900 K": -9}, "undoped_conductivity_over_relaxation_time_1e18_per_ohm_m_s": {"300 K": 46, "600 K": 46, "900 K": 49}, "undoped_carriers_of_each_sign_per_cm3": {"300 K": 3e+20, "600 K": 3.8e+20, "900 K": 5.1e+20}, "fermi_level_above_the_conduction_band_bottom_eV": {"300 K": [0.42, 0.42, 0.44, 0.63], "600 K": [0.44, 0.44, 0.46, 0.61], "900 K": [0.46, 0.46, 0.48, 0.6]}, "conductivity_mass_in_electron_masses": {"300 K": [0.47, 0.47, 0.48, 0.67], "600 K": [0.51, 0.51, 0.52, 0.72], "900 K": [0.6, 0.6, 0.61, 0.78]}, "seebeck_mass_in_electron_masses": {"300 K": [0.41, 0.42, 0.43, 0.85], "600 K": [0.53, 0.53, 0.56, 0.87], "900 K": [0.65, 0.65, 0.67, 0.9]}, "highest_power_factor_over_relaxation_time_1e10_W_per_m_K2_s": {"300 K": 2.1, "600 K": 3.7, "900 K": 3.0}, "doping_at_that_power_factor_per_cm3": {"300 K": 8e+20, "600 K": 1e+21, "900 K": 1e+21}, "seebeck_coefficient_at_that_power_factor_microvolt_per_K": {"300 K": -23, "600 K": -29, "900 K": -25}, "overlap_of_these_bands_eV": 0.72}, "structure": {"cell": {"a": 8.704}, "sites": [["Ir", "12e", 0.3398, 0, 0], ["Ge", "12d", 0.25, 0, 0.5], ["Ge", "16f", 0.1673, 0.1673, 0.1673]], "relaxed_in": "r²SCAN", "starting_structure": "a calculated one from the Materials Project"}, "ground_state": {"method": "r²SCAN", "program": "dft", "energy_above_hull_meV_per_atom": 10, "magnetic_order": "none"}, "notes_on_the_results": {"notes": ["The undoped crystal's own electrons and holes change the coefficient by 10 μV/K or more up to 10²⁰ per cm³ at 300 K, up to 10²¹ at 600 K and up to 10²¹ at 900 K, and the second set's often at heavier doping and lower temperature too. Those values, of which some even have their sign reversed, hang on the overlap, and on giving electrons and holes the same relaxation time. HSE06 gives these bands no gap.", "The bands have an overlap of 0.72 eV, against an overlap of 0.47 eV without spin–orbit coupling. A narrow gap or an overlap can change much with the method, and these results with it.", "Within 0.3 eV of their bottom, the conduction bands have minima at H (one valley). Valleys with a barrier of under 15 meV between them count as one.", "If the real crystal has a gap, even HSE06 may leave it too narrow or closed, since the structure was relaxed without one, which can move the bonds that set it.", "The undoped values hang on the overlap, and the coefficient above all on the assumption that electrons and holes have the same relaxation time. At 300, 600 and 900 K the two sets disagree even in its sign, so the bands alone don't settle it.", "The highest power factor is sought among the dopings of 10¹⁷ to 10²¹ per cm³ that give the coefficient the carriers' own sign, and leave the Fermi level within 0.5 eV of the overlap. At 600 and 900 K it is still rising at one of those limits. At 300, 600 and 900 K its coefficient is under 100 μV/K in size, so the carriers' own conduction of heat would leave a poor thermoelectric.", "The remaining notes are on the crystal's structure and ground state.", "Spin–orbit coupling takes the ground state's density of states at the Fermi level from 0.07 to 0.13 per eV per atom."]}, "run_times": {"this_property": ["r²SCAN+SOC single point with band energies, 6 runs (20 atoms, 6×6×6 k-mesh): from 27 s (bands at 10 k-points) to 2.0 min (bands at 105 k-points) on 16 vCPUs (AMD EPYC), summing to 9.1 min.", "BoltzTraP2, band interpolation and Boltzmann transport (20 atoms, 13 bands, 438 irreducible k-points): 7 s on 4 vCPUs (Intel Xeon).", "BoltzTraP2, band interpolation and search for valleys (20 atoms, 13 bands, 438 irreducible k-points): 6 s on 4 vCPUs (Intel Xeon).", "Together these used 2.4 vCPU-hours."]}}